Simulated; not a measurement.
{"formula": "Sc2Se3", "space_group": "C2/m", "property": "point defect", "of": {"defect": "O on Se's site", "site": ["Se", "4i", 0.2565, 0, 0.7514]}, "method": {"name": "r²SCAN supercell at one k-point, searched from several starting structures in PBEsol, corrected for its size, and set against HSE06's band edges", "program": "VASP 6.6.1, with our DFT code for the band edges and the permittivity, and pydefect 0.10.1 for the correction"}, "notes": ["O₂ is taken as no richer than at 1000 K and 1 bar, and all else is at 0 K.", "An electron that might trap itself beside it wasn't sought. Only the nearest neighbours are listed, so longer bonds may be left out."], "caution": "Some of these results are doubtful; see the notes after them.", "structure": {"cell": {"a": 6.67, "b": 11.542, "c": 6.666, "beta": 109.55}, "sites": [["Sc", "2a", 0, 0, 0], ["Sc", "2d", 0, 0.5, 0.5], ["Sc", "4g", 0, 0.3339, 0], ["Se", "4i", 0.2565, 0, 0.7514], ["Se", "8j", 0.2487, 0.3362, 0.7553]], "relaxed_in": "r²SCAN", "starting_structure": "a calculated one from the Alexandria database"}, "values": {"host_band_gap_eV": 1.4, "stable_charges": [0], "transition_levels": [], "formation_energy_with_fermi_level_at_valence_band_top_eV": {"0": 0.83}, "formation_energy_with_fermi_level_in_mid_gap_eV": 0.83, "growth_for_these_energies": {"favours_the_defect": "most", "chemical_potentials_from_elements_at_0_K_eV": {"O": -3.15, "Se": 0.0}, "in_equilibrium_with": ["solid Sc₂O₂Se (structure by analogy)"]}}, "ground_state": {"method": "r²SCAN", "program": "our DFT code", "energy_above_hull_meV_per_atom": 0, "magnetic_order": "none"}, "notes_on_the_results": {"notes": ["Charges from +2 to −2 were calculated, in a supercell of 50 atoms whose images lie 10.9 Å apart. There, at one mean-value k-point, away from Γ, VASP relaxed 18 defect structures with PBEsol, and then, with r²SCAN, the best at each charge that the defect held. A relaxation stops, often at its first step in the second functional, once it is predicted to gain under 4 meV more in the first or 8 meV in the second, and that gain is counted. One that runs out of steps may have up to 50 meV left. The size correction (after Kumagai and Oba) uses a static permittivity of 22 to 24 by axis. Of two sites it is on the one that is lowest at a charge of 0, by 0.14 eV in PBEsol. Its other charges were started only there, and on another site its levels may differ.", "Aligned by the mean electrostatic potential, HSE06's valence-band top lies 0.20 eV below r²SCAN's, and its conduction-band bottom 0.27 eV above r²SCAN's, whose gap is 0.94 eV with the supercell's settings. Unless it is said below, a deep level stays put while those edges move, so its depth changes by that edge's shift.", "The defect is neutral at every Fermi level, with no level in the gap.", "At a charge of 0, it has 3 Sc at 2.05 Å, where Se had 4 Sc at 2.69 to 2.75 Å (of which 1 Sc is now 3.66 Å away), and lies 0.8 Å off the site.", "With the Fermi level at the valence-band top, the formation energy is 2.65 eV at a charge of +2. By these runs that charge is never stable, and in a larger cell the defect may not keep it.", "Another form of this crystal is 2 meV per atom lower, so this one may be unstable to a distortion that this supercell can't hold.", "The remaining notes are on the crystal's structure and ground state.", "At its size, the gap in r²SCAN is typically 20 to 40% too narrow, by our tests, and can be under half the real one."], "on_the_method": {"known_error": "This sort of defect wasn't checked systematically, but donors' levels deeper than 0.1 eV were 0.4 eV from measured ones on average, and anion vacancies' 0.6 eV; formation energies were 0.5 eV off for Schottky and Frenkel pairs, nearly all in halides, and a like calculation of neutral oxygen vacancies was 0.8 eV off."}}, "run_times": {"this_property": ["Our DFT code, r²SCAN single point (10 atoms, 36 k-points): 6 s on 4 vCPUs (AMD EPYC).", "Our DFT code, HSE06 single point (10 atoms, 4×4×4 k-mesh): 45 s on 16 vCPUs (AMD EPYC).", "Our DFT code, r²SCAN single point with band energies (10 atoms, 84 k-points, bands at 4 k-points): 13 s on 4 vCPUs (AMD EPYC).", "Our DFT code, r²SCAN DFPT Γ-point phonons, permittivity and Born charges with their ground state (10 atoms, 4×4×4 k-mesh, 6×6×6 k-mesh for the density and further k-points of its own for the field's response): 92 s on 16 vCPUs (AMD EPYC).", "pydefect, finite-size charge corrections, 14 runs: 2 to 3 s each on 4 vCPUs (AMD EPYC), summing to 36 s.", "Its runs, timed or not, include those on the perfect crystal, and any on an element, but not those behind its hull of competing phases."]}}